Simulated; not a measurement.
{"formula": "Ca3Sm2UP6", "space_group": "C2/m", "property": "refractive index and optical absorption", "method": {"name": "r²SCAN by independent particles, moved to HSE06's gap, without excitons, local fields, phonons or spin–orbit coupling", "program": "our DFT code", "known_error": "We have no test with 4f electrons held in the core, and in our tests on 54 other crystals with direct gaps over 1.2 eV, it missed the refractive index measured below the gap by 3% on average."}, "notes": ["Coordinates of k are in the reciprocal axes of the conventional cell.", "The remaining notes are on the crystal's structure and ground state.", "Sm is calculated as trivalent, with its 4f electrons held in the core, so their moment and levels are left out. Its PAW file is pslibrary's, regenerated with an added f projector that was set by agreement with VASP.", "Sm's empty 4f level may really lie below the conduction band, and narrow the gap.", "The ground state's values with spin–orbit coupling are our DFT code's without it, plus the changes that VASP finds in r²SCAN, since our DFT code can't add it with our PAW files that hold 4f electrons in the core."], "caution": "Some of these results are doubtful; see the notes after them.", "structure": {"cell": {"a": 7.082, "b": 12.257, "c": 7.085, "beta": 109.53}, "sites": [["Ca", "2a", 0, 0, 0], ["Ca", "4g", 0, 0.33, 0], ["Sm", "4h", 0, 0.1663, 0.5], ["U", "2d", 0, 0.5, 0.5], ["P", "4i", 0.2658, 0, 0.7292], ["P", "8j", 0.2338, 0.3434, 0.7326]], "relaxed_in": "r²SCAN", "starting_structure": "a calculated one from the Alexandria database"}, "values": {"refractive_index_at_long_wavelengths": 3.41, "electronic_permittivity": 11.6, "refractive_index_at_589_nm": 3.99, "refractive_index_at_589_nm_by_polarisation": {"nearly perpendicular to the ab plane": 3.52, "along b": 4.06, "at 8° from a": 4.38}, "birefringence_at_long_wavelengths": 0.224, "birefringence_at_589_nm": 0.863, "abbe_number": null, "onset_of_direct_absorption_at_1_per_μm_eV": 1.35, "onset_above_band_gap_eV": 0.11, "onset_of_direct_absorption_at_10_per_μm_eV": 1.71, "direct_absorption_at_589_nm_per_μm": 33, "efficiency_of_an_ideal_solar_cell_0.5_μm_thick_by_direct_absorption_percent": 29.7}, "ground_state": {"method": "r²SCAN", "program": "our DFT code", "energy_above_hull_meV_per_atom": 34, "magnetic_order_without_4f_moments": "none"}, "notes_on_the_results": {"notes": ["Every transition is moved up by 0.56 eV, which makes the least direct gap 1.31 eV, as in HSE06. The band gap in HSE06 is 1.24 eV, and without phonons nothing is absorbed between the two.", "The transition across r²SCAN's least direct gap, at the zone-boundary point k = (0, 1, 0.5), is weak: its Kane energy 2|p|²/m is 0.09 eV, as a mean over polarisations. The first transition at that point whose mean Kane energy is 1 eV or more lies 2.20 eV higher.", "Some polarisation reaches 1 per μm at 1.33 eV, and at 1.45 eV all of them do, a spread of 0.12 eV. The first polarisation lies along b and the last at 10° from c, 90° apart.", "Up to 8 eV, the mean ε₂, smoothed by 0.1 eV, has peaks of 16 at 2.4 eV and 8.9 at 6.5 eV.", "Light of 589 nm lies above the direct gap, so the index there is the real part of a complex one, which we haven't tested and which can change fast with the wavelength. The mean index doesn't rise from 656 nm to 486, where it is 4.35 and 3.21, so it has no Abbe number.", "Sunlight (AM1.5G) offers 38.0 mA/cm² above the band gap of 1.24 eV, of which a film 500 nm thick on a mirror, with no reflection at its front, absorbs 34.2 by direct transitions. With only the radiative loss of a perfect absorber with that gap, a film's efficiency would be 29.7%.", "With an empty 5f shell, the real absorption can begin far under HSE06's gap. UO₃'s begins about 1 eV under it (Wei et al., Chem. Sci. 16, 6744, 2025), and uranyl salts absorb from 2.5 eV (Skrodzki et al., Sci. Rep. 8, 11629, 2018), though our HSE06 gives UO₂F₂ a gap of 5.0 eV. With uranium, spin–orbit coupling could lower the edge by anything from almost nothing to about 1.2 eV, and no value from this spectrum is corrected for that. If p, d or f levels of uranium form a band edge, spin–orbit coupling mixes them, which can brighten a weak or forbidden transition, though not one that parity forbids, and can shrink the spread between polarisations. The 4f electrons of Sm are held in the core, so every transition from or to them is missing, and the real crystal can absorb light below these onsets. r²SCAN misplaces the f levels of uranium, so the transitions from or to them are unreliable.", "Spin–orbit coupling, which is left out, may take much of so narrow a gap or invert it, which would make this spectrum's edge false.", "The onsets share the error of HSE06's gap. We have no test on a narrow gap among heavy atoms with 4f electrons in the core, and in our tests on 56 compounds of Tl, Pb or Bi, HSE06 without spin–orbit coupling missed the measured gap by 0.5 eV on average, and was usually too wide.", "The remaining notes are on the crystal's structure and ground state.", "At its size, the gap in r²SCAN is typically 20 to 40% too narrow, by our tests, and can be under half the real one."]}, "run_times": {"this_property": ["Our DFT code, HSE06 single point with band energies (12 atoms, 63 k-points, bands at 6 k-points): 5.2 min on 16 vCPUs (Intel Xeon).", "Our DFT code, r²SCAN single point with independent-particle optics (12 atoms, 5×5×5 k-mesh, 139 bands, k·p interpolation between the k-points): 3.6 min on 4 vCPUs (Intel Xeon).", "Our DFT code, r²SCAN single point with independent-particle optics (12 atoms, 5×5×5 k-mesh, 1 k-point for the optics, 56 empty bands): 1.7 min on 4 vCPUs (Intel Xeon).", "Together these used 1.7 vCPU-hours."]}}